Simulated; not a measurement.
{"formula": "Ce2Pt3ZnSi4", "space_group": "P-4m2", "property": "relaxed structure and formation energy", "method": {"name": "r²SCAN", "program": "dft", "known_error": "On alloys and other crystals with few anions or none in our tests, it missed measured formation enthalpies by 0.05 eV per atom and volumes by 1.5% on average. Its competing phases and elements may have used any of our builds. Put on one zero, their energies agreed within 0.13 meV per atom in nine of ten, but about one magnetic run in fifty ended in another state."}, "notes": ["A learned potential took the relaxation's first steps, and DFT finished it. No distortion of lower symmetry was looked for, except any that an order of spins or orbitals brings, so the crystal may be unstable against one.", "The values with spin–orbit coupling rest on a further run, with no atom moved and the spins started along c. All the others leave it out.", "The hull is built from a list of measured and predicted phases of these elements, in the same method. Most of those were relaxed by a learned potential and then loosely by DFT, which in a few left the potential's cell as it was.", "In our tests the cohesive energies of 22 transition metals missed by 0.4 eV per atom on average, and a compound carries its elements' errors in proportion.", "The states at the Fermi level are averaged over about 0.1 eV.", "A label such as Pt1 counts that element's sites, in the structure's order.", "The formation energy is relative to fcc Ce, fcc Pt, hcp Zn and diamond Si.", "Our list of phases has no other structure of this formula, so none was compared.", "r²SCAN leaves the 4f electron of trivalent Ce at the Fermi level, which can make an insulator a metal. A partly filled 4f shell has several states in r²SCAN, and a calculation can end in one that is up to 0.1 eV per atom above the lowest.", "r²SCAN can give a metal moments that are too large, or that the real one lacks, and can choose the wrong order.", "The moment on Ce is the spin alone, without the orbital moment, which opposes the spin and is usually larger."], "values": {"formation_energy_eV_per_atom": -1.052, "energy_above_hull_meV_per_atom": 0, "cohesive_energy_eV_per_atom": 5.56, "band_gap_eV": 0.0, "states_at_fermi_level_per_eV_per_atom": 0.56, "unenhanced_sommerfeld_coefficient_mJ_per_K2_per_mol_of_atoms": 1.33, "density_g_per_cm3": 9.7, "volume_Å3_per_atom": 17.85, "magnetic_order": "antiferromagnetic", "kind_of_order_is_decided_in_this_method": true, "net_moment_μB_per_formula_unit": 0.0, "formation_energy_with_spin_orbit_eV_per_atom": -1.047, "band_gap_with_spin_orbit_eV": 0.0, "states_at_fermi_level_with_spin_orbit_per_eV_per_atom": 0.57, "dimensions_of_bonding": 3, "is_polar": false, "nearest_neighbours_Å": {"Pt–Si": 2.43, "Zn–Si": 2.51, "Ce–Si": 3.22}, "neighbours": {"Ce": "8 Si (4 at 3.22 and 4 at 3.23 Å), 6 Pt (4 at 3.25 and 2 at 3.30 Å) and 2 Zn at 3.30 Å [1 more Si at 3.87 Å]", "Pt1": "4 Si at 2.51 Å, 4 Zn at 3.00 Å and 4 Ce at 3.30 Å", "Pt2": "5 Si at 2.43 Å and 4 Ce at 3.25 Å", "Zn": "4 Si at 2.51 Å, 4 Pt at 3.00 Å and 4 Ce at 3.30 Å", "Si1 and Si2": "4 Pt at 2.43 Å, 4 Si at 3.00 Å and 4 Ce at 3.23 Å", "Si3": "3 Pt (1 at 2.43 and 2 at 2.51 Å), 2 Zn at 2.51 Å and 4 Ce at 3.22 Å"}, "shortest_distances_of_other_pairs_Å": {"Pt–Pt": 3.83}, "lowest_mixture_of_other_formulas": [{"formula": "CePt2Si2", "space_group": "P4/nmm", "share_of_atoms": 0.455, "formation_energy_eV_per_atom": -1.177, "structure_is_from": "the Materials Project"}, {"formula": "CePtSi2", "space_group": "Cmcm", "share_of_atoms": 0.255, "formation_energy_eV_per_atom": -1.068, "structure_is_from": "the Materials Project"}, {"formula": "Ce2Pt3Si5", "space_group": "Ibam", "share_of_atoms": 0.182, "formation_energy_eV_per_atom": -1.044, "structure_is_by_analogy": true}, {"formula": "CeZn11", "space_group": "I4_1/amd", "share_of_atoms": 0.109, "formation_energy_eV_per_atom": -0.25, "structure_is_from": "the Materials Project"}], "energy_above_that_mixture_meV_per_atom": -28}, "structure": {"cell": {"a": 4.239, "c": 9.932}, "sites": [["Ce", "2g", 0, 0.5, 0.254], ["Pt", "1a", 0, 0, 0], ["Pt", "2g", 0, 0.5, 0.6197], ["Zn", "1b", 0.5, 0.5, 0], ["Si", "1c", 0.5, 0.5, 0.5], ["Si", "1d", 0, 0, 0.5], ["Si", "2g", 0, 0.5, 0.8642]], "relaxed_in": "r²SCAN", "before_relaxation": {"source": "a calculated one from the Alexandria database", "space_group": "P-4m2", "cell": {"a": 4.228, "c": 9.964}, "sites": [["Ce", "2g", 0, 0.5, 0.2521], ["Pt", "1a", 0, 0, 0], ["Pt", "2g", 0, 0.5, 0.621], ["Zn", "1b", 0.5, 0.5, 0], ["Si", "1c", 0.5, 0.5, 0.5], ["Si", "1d", 0, 0, 0.5], ["Si", "2g", 0, 0.5, 0.863]]}}, "notes_on_the_results": {"notes": ["The relaxed crystal is itself among the listed phases, one from Alexandria."]}, "run_times": {"relaxation_and_ground_state": ["The learned potential PET-MAD, first guess at the structure, which DFT may not use (10 atoms): 13 s on 4 vCPUs (Intel Xeon).", "r²SCAN single point, 5 runs (10 atoms): from 19 s (64 k-points, spin-polarised) to 78 s (576 k-points, spin-polarised) on 4 vCPUs (Intel Xeon), summing to 3.7 min.", "r²SCAN single point, 6 runs (spin-polarised): from 27 s (20 atoms, 128 k-points, light settings) to 95 s (20 atoms, 288 k-points) on 16 vCPUs (Intel Xeon), summing to 5.0 min.", "r²SCAN relaxation (10 atoms, 256 k-points, spin-polarised, 5 steps): 87 s on 4 vCPUs (Intel Xeon Platinum 8488C).", "r²SCAN single point (10 atoms, 486 k-points, spin-polarised): 5.4 min on 4 vCPUs (Intel Xeon 6975P-C).", "r²SCAN relaxation (10 atoms, 486 k-points, spin-polarised, 4 steps): 3.6 min on 16 vCPUs (AMD EPYC).", "r²SCAN single point with band energies (20 atoms, 288 k-points, bands at 123 k-points, spin-polarised): 2.0 min on 16 vCPUs (Intel Xeon).", "r²SCAN single point with density of states (20 atoms, 75 k-points, 600-point k-mesh for the density of states, spin-polarised): 3.1 min on 4 vCPUs (Intel Xeon 6975P-C).", "r²SCAN+SOC single point with density of states (20 atoms, 75 k-points, 600-point k-mesh for the density of states): 2.1 min on 16 vCPUs (Intel Xeon).", "Together these used 4.3 vCPU-hours."]}}